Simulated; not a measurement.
{"formula": "Nd2Pt2O7", "space_group": "Fd-3m", "property": "surface energy and band edges", "of": {"face": "(1 1 1)", "terminations": ["3 O, with NdPt3 at 0.51 Å beneath it as cut", "3 O, with O at 0.25 Å beneath it as cut"]}, "method": {"name": "r²SCAN on a slab", "program": "our DFT code"}, "notes": ["The cut breaks 8.5 Nd–O (2.26 to 2.53 Å) and 6.4 Pt–O (2.04 Å) bonds per nm², for the two new faces together.", "The slab's two sides differ, so its energy and stress are their means, and any pair of numbers is in the order of the terminations.", "The slab is bare and stoichiometric. A learned potential (PET-OMat) chose its cut.", "The values leave out spin–orbit coupling.", "The remaining notes are on the crystal's structure and ground state.", "Nd is calculated as trivalent, with its 4f electrons held in the core, so their moment and levels are left out. Its PAW file is pslibrary's, regenerated with an added f projector that was set by agreement with VASP.", "In our tests on compounds of Rh, Ir, Pd, Pt or Au with oxygen or a halogen, the gap in r²SCAN was typically 30 to 50% narrower than HSE06's, which may itself be too wide.", "The ground state's values with spin–orbit coupling are our DFT code's without it, plus the changes that VASP finds in r²SCAN, since our DFT code can't add it with our PAW files that hold 4f electrons in the core."], "caution": "Some of these results are doubtful; see the notes after them.", "values": {"mean_surface_energy_J_per_m2": null, "ionisation_energy_eV": null, "electron_affinity_eV": null}, "structure": {"origin_choice": 2, "cell": {"a": 10.428}, "sites": [["Nd", "16c", 0, 0, 0], ["Pt", "16d", 0.5, 0.5, 0.5], ["O", "8a", 0.125, 0.125, 0.125], ["O", "48f", 0.4161, 0.125, 0.125]], "relaxed_in": "r²SCAN", "starting_structure": "a measured one from the Crystallography Open Database", "slab": {"atoms": 66, "thickness_A": 18.1, "surface_cell": {"a": 7.37, "b": 7.37, "gamma": 120.0}}}, "ground_state": {"method": "r²SCAN", "program": "our DFT code", "energy_above_hull_meV_per_atom": 0, "magnetic_order_without_4f_moments": "none"}, "notes_on_the_results": {"notes": ["As cut, the slab has an electric field inside, from a polar cut or from charge that passes between its sides, and it wasn't relaxed. Another termination of this face needn't have one. Such a field tilts a slab's levels, and makes its energy depend on its thickness. So its figures are unreliable, and none is given as a value."], "on_the_method": {"known_error": "None applies, since it gives no value."}}, "run_times": {"this_property": ["The learned potential PET-OMat, first guess at the structure, which DFT may not use (22 atoms): 9 s on 4 vCPUs (Intel Xeon).", "The learned potential PET-OMat, screening and relaxations of candidate slabs, 5 runs: from 96 s (at most 128 atoms, 1 face) to 3.5 min (at most 128 atoms, 7 faces) on 16 vCPUs, summing to 12 min.", "Our DFT code, r²SCAN single point, 26 runs: from 15 s (66 atoms, 6 k-points, cell with vacuum) to 18 min (176 atoms, 32 k-points, cell with vacuum) on 16 vCPUs, summing to 1.7 h.", "Our DFT code, r²SCAN single point, 4 runs: from 11 s (22 atoms, 36 k-points) to 40 s (44 atoms, 9 k-points, cell with vacuum) on 4 vCPUs, summing to 99 s.", "Our DFT code, r²SCAN relaxation in a fixed cell, 12 runs (cell with vacuum): from 25 s (44 atoms, 9 k-points, 9 steps) to 15 min (176 atoms, 15 k-points, 9 steps) on 16 vCPUs, summing to 45 min.", "Our DFT code, HSE06 single point, 2 runs: 28 s (22 atoms, 4×4×4 k-mesh) and 18 min (44 atoms, 9 k-points, cell with vacuum) on 16 vCPUs.", "Our DFT code, HSE06 single point (110 atoms, 6 k-points, cell with vacuum): 4.9 h on 32 vCPUs (Intel Xeon).", "Our DFT code, r²SCAN single point with band energies, 2 runs (22 atoms, bands at 1 k-point): 7 s (3×3×3 k-mesh) and 9 s (4×4×4 k-mesh) on 4 vCPUs (Intel Xeon).", "Our DFT code, r²SCAN single point with band energies (66 atoms, 64 k-points, bands at 16 k-points, cell with vacuum): 1.8 min on 16 vCPUs (AMD EPYC).", "Our DFT code, HSE06 single point, unfinished (66 atoms, 6 k-points, cell with vacuum): 5.0 h on 16 vCPUs (Intel Xeon).", "Our DFT code, HSE06 single point, out of memory (110 atoms, 6 k-points, cell with vacuum): 1.9 min on 16 vCPUs (Intel Xeon).", "Together these used 284 vCPU-hours.", "These runs were for 6 cuts of its faces together."]}}